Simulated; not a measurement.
{"formula": "Pb2MoO5", "space_group": "C2/m", "property": "band gap under pressure", "method": {"name": "r²SCAN, from cells of slightly less and more volume with the shape and atoms relaxed, at 0 K", "program": "dft", "known_error": "In our tests of r²SCAN on nine mostly stiff crystals without moments, the gap's dE/d ln V was on average 1.0 eV from the measured one and its dE/dP 7 meV per GPa, though a soft crystal's error per GPa can be many times that."}, "notes": ["The slopes leave out spin–orbit coupling, which can change them.", "The remaining notes are on the crystal's structure and ground state.", "In a wide-gap oxide of Ti, V, Nb, Ta, Mo or W, the gap in r²SCAN is typically 0 to 15% below the measured edge of absorption, by our tests."], "structure": {"cell": {"a": 14.26, "b": 5.818, "c": 7.358, "beta": 113.52}, "sites": [["Pb", "4i", 0.0122, 0, 0.2545], ["Pb", "4i", 0.364, 0, 0.8868], ["Mo", "4i", 0.3312, 0, 0.3395], ["O", "4g", 0, 0.247, 0], ["O", "4i", 0.2008, 0, 0.3031], ["O", "4i", 0.4102, 0, 0.599], ["O", "8j", 0.1449, 0.2578, 0.7795]], "relaxed_in": "r²SCAN", "starting_structure": "a measured one from the Crystallography Open Database"}, "values": {"gap_slope_with_pressure_meV_per_GPa": -125, "gap_slope_with_log_volume_eV": 4.21, "least_direct_gap_slope_with_log_volume_eV": 1.59, "hydrostatic_bulk_modulus_GPa": 33.6}, "ground_state": {"method": "r²SCAN", "program": "dft", "energy_above_hull_meV_per_atom": 0, "band_gap_eV": 3.11, "band_gap_with_spin_orbit_eV": 3.06, "magnetic_order": "none"}, "notes_on_the_results": {"notes": ["With 2% less and more volume (steps of 0.02 in ln V), and the shape and atoms relaxed, the pressure changes by +0.70 and −0.64 GPa, which is a bulk modulus of 33.6 GPa. Each 1% of volume changes a by 0.24%, b by 0.24% and c by 0.37%, and the angles too.", "The r²SCAN gap changes by −82 meV when squeezed and by +86 meV when stretched, so dE/d ln V is 4.21 eV and dE/dP is −125.0 meV per GPa.", "The least direct gap changes by −28 meV when squeezed and by +35 meV when stretched, so its dE/d ln V is 1.59 eV and its dE/dP is −47.3 meV per GPa."]}, "run_times": {"this_property": ["r²SCAN relaxation in a fixed cell, 9 runs (16 atoms, 135 k-points): from 11 s (1 step) to 29 s (7 steps) on 16 vCPUs (AMD EPYC), summing to 3.0 min.", "r²SCAN single point with band energies, 3 runs (16 atoms): from 9 s (36 k-points, bands at 49 k-points) to 11 s (48 k-points, bands at 60 k-points) on 16 vCPUs (AMD EPYC), summing to 30 s.", "Together these used 56 vCPU-minutes."]}}